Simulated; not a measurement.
{"formula": "Y2WMnSi2C", "space_group": "Cm", "property": "relaxed structure and formation energy", "method": {"name": "r²SCAN", "program": "dft", "known_error": "On magnetic metals in our tests, it missed measured formation enthalpies by 0.08 eV per atom and volumes by 2% on average. Its competing phases and elements may have used any of our builds. Put on one zero, their energies agreed within 0.13 meV per atom in nine of ten, but about one magnetic run in fifty ended in another state."}, "notes": ["A learned potential took the relaxation's first steps, and DFT finished it. No distortion of lower symmetry was looked for, except any that an order of spins or orbitals brings, so the crystal may be unstable against one.", "The values with spin–orbit coupling rest on a further run, with no atom moved and the spins started along c. All the others leave it out.", "The hull is built from a list of measured and predicted phases of these elements, in the same method. Most of those were relaxed by a learned potential and then loosely by DFT, which in a few left the potential's cell as it was.", "In our tests the cohesive energies of 22 transition metals missed by 0.4 eV per atom on average, and a compound carries its elements' errors in proportion.", "The states at the Fermi level are averaged over about 0.1 eV.", "A label such as Y1 counts that element's sites, in the structure's order.", "Our list of phases has no other structure of this formula, so none was compared.", "r²SCAN can give a metal moments that are too large, or that the real one lacks, and can choose the wrong order."], "values": {"formation_energy_eV_per_atom": -0.604, "energy_above_hull_meV_per_atom": 27, "cohesive_energy_eV_per_atom": 5.8, "band_gap_eV": 0.0, "states_at_fermi_level_per_eV_per_atom": 0.43, "unenhanced_sommerfeld_coefficient_mJ_per_K2_per_mol_of_atoms": 1.0, "density_g_per_cm3": 6.79, "volume_Å3_per_atom": 16.93, "magnetic_order": "antiferromagnetic", "kind_of_order_is_decided_in_this_method": true, "net_moment_μB_per_formula_unit": 0.0, "formation_energy_with_spin_orbit_eV_per_atom": -0.598, "band_gap_with_spin_orbit_eV": 0.0, "states_at_fermi_level_with_spin_orbit_per_eV_per_atom": 0.42, "dimensions_of_bonding": 3, "is_polar": true, "nearest_neighbours_Å": {"Mn–C": 1.91, "W–C": 1.97, "Mn–Si": 2.45, "W–Si": 2.5, "Y–C": 2.59}, "neighbours": {"Y1": "2 C at 2.59 Å (96° apart), 5 Si (2 at 3.01, 1 at 3.05 and 2 at 3.06 Å), 2 Mn at 3.21 Å, 3 W (2 at 3.26 and 1 at 3.31 Å) and 1 Y at 3.47 Å", "Y2": "2 C at 2.59 Å (96° apart), 5 Si (1 at 2.97, 2 at 3.00 and 2 at 3.11 Å), 3 W (2 at 3.22 and 1 at 3.56 Å), 3 Mn (2 at 3.26 and 1 at 3.32 Å) and 1 Y at 3.47 Å", "W": "1 C at 1.97 Å, 3 Si (2 at 2.50 and 1 at 2.51 Å), 2 Mn at 2.69 Å and 6 Y at 3.22 to 3.56 Å", "Mn": "1 C at 1.91 Å, 3 Si (2 at 2.45 and 1 at 2.52 Å), 2 W at 2.69 Å and 5 Y (2 at 3.21, 2 at 3.26 and 1 at 3.32 Å)", "Si1": "2 Mn at 2.45 Å, 1 W at 2.51 Å, 1 Si at 2.53 Å and 5 Y (1 at 2.97, 2 at 3.01 and 2 at 3.11 Å)", "Si2": "2 W at 2.50 Å, 1 Mn at 2.52 Å, 1 Si at 2.53 Å and 5 Y (2 at 3.00, 1 at 3.05 and 2 at 3.06 Å)", "C": "1 Mn at 1.91 Å, 1 W at 1.97 Å (Mn–C–W 180°) and 4 Y at 2.59 Å [CMnWY₄ octahedron, angles 84 to 96°]"}, "shortest_distances_of_other_pairs_Å": {"W–W": 3.84, "Mn–Mn": 3.84}, "lowest_mixture_of_other_formulas": [{"formula": "Y2Mn2Si2C", "space_group": "C2/m", "share_of_atoms": 0.5, "formation_energy_eV_per_atom": -0.654, "structure_is_from": "OQMD"}, {"formula": "Y2W2Si2C", "space_group": "C2/m", "share_of_atoms": 0.5, "formation_energy_eV_per_atom": -0.608, "structure_is_from": "Alexandria"}], "energy_above_that_mixture_meV_per_atom": 27}, "structure": {"cell": {"a": 10.824, "b": 3.843, "c": 7.037, "beta": 125.9}, "sites": [["Y", "2a", 0, 0, 0], ["Y", "2a", 0.1422, 0, 0.5889], ["W", "2a", 0.3661, 0, 0.2136], ["Mn", "2a", 0.7756, 0, 0.3741], ["Si", "2a", 0.4271, 0, 0.6169], ["Si", "2a", 0.705, 0, 0.9628], ["C", "2a", 0.5739, 0, 0.2957]], "relaxed_in": "r²SCAN", "before_relaxation": {"source": "a calculated one from the Open Quantum Materials Database", "space_group": "Cm", "cell": {"a": 10.83, "b": 3.797, "c": 7.029, "beta": 126.27}, "sites": [["Y", "2a", 0, 0, 0], ["Y", "2a", 0.1452, 0, 0.5932], ["W", "2a", 0.3688, 0, 0.2163], ["Mn", "2a", 0.7775, 0, 0.3761], ["Si", "2a", 0.4225, 0, 0.6135], ["Si", "2a", 0.7005, 0, 0.9666], ["C", "2a", 0.5819, 0, 0.3024]]}}, "notes_on_the_results": {"notes": ["The formation energy is relative to hcp Y (ferromagnetic in r²SCAN, unlike the real metal; the moments lower that metal by about 40 meV per Y atom), bcc W, antiferromagnetic δ-Mn (lower in r²SCAN than its usual form), diamond Si and graphite."]}, "run_times": {"relaxation_and_ground_state": ["The learned potential PET-OMat, first guess at the structure, which DFT may not use (7 atoms): 8 s on 4 vCPUs (AMD EPYC).", "r²SCAN single point, 2 runs (7 atoms): 16 s (80 k-points, spin-polarised) and 17 s (400 k-points, light settings) on 4 vCPUs (AMD EPYC).", "r²SCAN single point, 17 runs (spin-polarised): from 8 s (7 atoms, 400 k-points, light settings) to 46 s (14 atoms, 450 k-points) on 16 vCPUs (AMD EPYC), summing to 5.3 min.", "r²SCAN relaxation, 3 runs: from 20 s (7 atoms, 360 k-points, 7 steps) to 52 s (14 atoms, 180 k-points, spin-polarised, 6 steps) on 16 vCPUs (AMD EPYC), summing to 95 s.", "r²SCAN single point with band energies (14 atoms, 450 k-points, bands at 264 k-points, spin-polarised): 65 s on 16 vCPUs (AMD EPYC).", "r²SCAN single point with density of states (14 atoms, 96 k-points, 768-point k-mesh for the density of states, spin-polarised): 35 s on 16 vCPUs (AMD EPYC).", "r²SCAN+SOC single point with density of states (14 atoms, 96 k-points, 768-point k-mesh for the density of states): 1.7 min on 16 vCPUs (AMD EPYC).", "Together these used 2.8 vCPU-hours."]}}